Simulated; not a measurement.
{"fragment": "CCHC", "formula": "C3H", "face": "Al₃Ti(110)", "about": "Part of a network of reactions for the thermal atomic layer deposition of Al3Ti on itself. The slab was cut from the crystal at rev-vdW-DF2's lattice (a = 3.833, c = 8.610 Å), and is 8.1 Å thick, with its lowest 57% of atoms held and Al outermost. In rev-vdW-DF2 it had the lowest surface energy of 23 endings of 9 low-index faces that aren't polar, each in its smallest cell, at chemical potentials midway between those of the film's equilibria with its two neighbouring solids. In rev-vdW-DF2's tests of this slab with Cl, CO and an adatom, a finer k-mesh than the energies' moved an energy of adsorption by up to 0.03 eV (1.9%), a wider cell (where the site was the same) by 0.007 eV (0.5%), and more held layers by 0.07 eV (4.5%), where the percentages are of those energies' mean size.", "method": "Plane-wave PAW DFT. rev-vdW-DF2 made the structures and vibrations, from starts that learned potentials proposed, and r²SCAN+rVV10, optB88-vdW and RPBE are single points on those structures. optB88-vdW is close kin to rev-vdW-DF2, so their agreement shows little, and RPBE has no dispersion, so it binds large fragments too weakly. A star marks what is adsorbed. Each fragment is alone in its cell on a clean face, where a film that grows is crowded and rough. Energies are electronic, with no zero-point energy unless they say so. The slab is Al66Ti18, with its lowest 48 atoms held, in a cell of 1.40 nm² by 22.5 Å, with a dipole correction. Its k-mesh is 2×2 shifted for structures and 3×3 shifted for energies, which are extrapolated from a Gaussian smearing of 0.2 eV. Each energy had a search for lower electronic states. rev-vdW-DF2's also tested for a magnet, and the other methods have spin only where it found one. Free molecules and solids were relaxed in rev-vdW-DF2 too, in cells and meshes of their own, and each method has one cutoff for them and the slab. Atoms count as bonded within 1.22 times the sum of their covalent radii plus 0.1 Å, and hollows of different stacking aren't told apart. Wavenumbers are with the slab held still, so by the reduced mass the stretch of a bond to one of its atoms is too low, by up to about half where that atom is much the lighter.", "search": "The learned potential PET-MAD relaxed 112 starts, which were made by docking it at random sites. It then tried 64 changes to the lowest. Another learned potential relaxed 144 more starts. DFT relaxed 2 of the proposed structures.", "known_errors": ["Against 9 binding energies of H, O and small molecules on Ru, Rh and Ir, derived from measurements, the mean absolute error was 0.33 eV (29% of the mean size) in rev-vdW-DF2, 0.49 (43%) in r²SCAN+rVV10, 0.33 (29%) in optB88-vdW and 0.29 (25%) in RPBE. In rev-vdW-DF2, all of them were too strong. RPBE's error is mostly that of NH₃ and two alkanes, which it binds too weakly or not at all. In rev-vdW-DF2, 7 differences between them of over 0.2 eV (0.61 on average) were 25% off, and 100% had the right sign. So rev-vdW-DF2 missed our pass mark (0.2 eV and 25%, with differences under 50% off and 85% right in sign). Trends between faces are barely tested. No measured case had a halogen, a precursor or a large ligand, or was on Mo or a compound.", "A random 75 early fragments were searched again, about three times as hard and from another seed. In rev-vdW-DF2 that found a state over 0.1 eV lower (3% of a mean formation energy) in 6 of them, by at most 0.8 eV. The larger ones among them had had about 50 to 65 starts on PET-MAD, where later ones have 112."], "first_starts_that_became_something_else_on_PET-MAD": {"cyclo[CCCH]*": 17}, "formation_energy_eV": {"reaction": "3 CH4(g) → CCHC* + 5.5 H2(g)", "rev-vdW-DF2": 4.02, "r²SCAN+rVV10": 4.58, "optB88-vdW": 3.88, "RPBE": 5.06, "range": "1.18 eV, 27% of their mean size (0.70 eV without RPBE)", "signs": "agree"}, "in_rev-vdW-DF2": {"bonded": "C to 2 Al and 1 Ti (×2); C to 1 Ti", "bonds_to_the_slab_Å": {"C1–Al(s)": [1.93, 1.98], "C1–Ti(s)": [2.24], "C2–Ti(s)": [2.38], "C4–Al(s)": [1.93, 1.98], "C4–Ti(s)": [2.24]}, "own_bonds_Å": {"C1–C2": 1.41, "C2–H3": 1.11, "C2–C4": 1.41}, "bader_charge_e": -3.37, "bader_charges_e": {"C1": -1.66, "C2": -0.05, "H3": -0.0, "C4": -1.66}, "work_function_eV": {"clean": 4.3, "with_it": 4.33}, "d_band_centre_of_the_bonded_atoms_when_clean_eV": 1.23, "largest_move_of_a_slab_atom_Å": 0.34, "wavenumbers_cm-1": "285 291 376 428 468 487 642 885 1184 1262 1333 2861", "poses_and_their_eV_above_it_on_the_structures_mesh": [["C to 2 Al and 1 Ti (×2); C to 1 Ti", 0.0], ["C to 3 Al and 1 Ti (×2)", 0.48]], "structure_Å": "C1 0.00 0.00 0.80; C2 -0.48 1.24 1.27; H3 -1.46 1.24 1.79; C4 0.00 2.49 0.80; Ti(s) 0.00 1.24 -1.06; Al(s) -1.44 -1.19 0.15; Al(s) 1.49 -1.00 0.11; Al(s) 1.50 3.49 0.11; Al(s) -1.44 3.68 0.15"}, "run_times": ["a search for a fragment's poses with the learned potential PET-MAD (88 atoms): 661 s on 16 vCPUs (Intel Xeon).", "relaxations with a learned potential, and not DFT (88 atoms): 20 s on one shared H100.", "rev-vdW-DF2 relaxation of a slab, 3 runs (84 to 88 atoms): 22 to 95 s each on 16 vCPUs (AMD EPYC, Intel Xeon).", "rev-vdW-DF2 single point on a slab, with a search for lower electronic states, 3 runs (84 to 88 atoms): 23 to 505 s each on 16 vCPUs (AMD EPYC, Intel Xeon).", "r²SCAN+rVV10 single point on a slab, with a search for lower electronic states, 2 runs (84 to 88 atoms): 97 to 110 s each on 16 vCPUs (AMD EPYC).", "optB88-vdW single point on a slab, with a search for lower electronic states, 2 runs (84 to 88 atoms): 42 to 43 s each on 16 vCPUs (AMD EPYC, Intel Xeon).", "RPBE single point on a slab, with a search for lower electronic states, 2 runs (84 to 88 atoms): 22 to 31 s each on 16 vCPUs (AMD EPYC).", "rev-vdW-DF2 force constants of an adsorbate by finite differences in the DFT code (88 atoms): 284 s on 16 vCPUs (AMD EPYC)."]}